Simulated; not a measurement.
{"formula": "Rb3SrPu2O9", "space_group": "Cm", "property": "refractive index and optical absorption", "method": {"name": "r²SCAN by independent particles, moved to HSE06's gap, without excitons, local fields, phonons or spin–orbit coupling", "program": "dft", "known_error": "We have no test on magnets, and in our tests on 54 other crystals with direct gaps over 1.2 eV, it missed the refractive index measured below the gap by 3% on average."}, "notes": ["Spin–orbit coupling, which is left out, splits a partly filled f shell, and may change the gap and this spectrum markedly.", "The onsets share the error of HSE06's gap. We have no test on such magnets, and in our tests on four magnetic dioxides of actinides HSE06 missed the measured gap by 0.3 eV on average.", "The remaining notes are on the crystal's structure and ground state.", "A partly filled 5f shell has several states in r²SCAN, and a calculation can end in one that is up to 0.1 eV per atom above the lowest, with another gap and another ranking of the magnetic orders. An order of the 5f electrons can distort a crystal far more here than it really does: in our tests it strained a cubic one by 3.5%.", "r²SCAN puts the filled 5f levels of plutonium too high and the empty ones too low, so the real gap may be much wider than r²SCAN's, as it was by 1.5 to 2 eV in our tests of three dioxides.", "With spin–orbit coupling a gap in r²SCAN is usually too narrow, so it needn't be nearer the real one than the gap without.", "r²SCAN can choose the wrong magnetic order, or give one to a crystal that really has none."], "caution": "Some of these results are doubtful; see the notes after them.", "values": {"refractive_index_at_long_wavelengths": 2.1, "electronic_permittivity": 4.41, "refractive_index_at_589_nm": 2.23, "refractive_index_at_589_nm_by_polarisation": {"at 29° from a": 2.18, "along b": 2.25, "at 29° from c": 2.25}, "birefringence_at_long_wavelengths": 0.059, "birefringence_at_589_nm": 0.072, "abbe_number": null, "onset_of_direct_absorption_at_1_per_μm_eV": 2.45, "onset_above_band_gap_eV": 0.03, "onset_of_direct_absorption_at_10_per_μm_eV": 3.61, "direct_absorption_at_589_nm_per_μm": 0, "efficiency_of_an_ideal_solar_cell_0.5_μm_thick_by_direct_absorption_percent": 11.9}, "structure": {"cell": {"a": 10.737, "b": 6.175, "c": 7.611, "beta": 90.41}, "sites": [["Rb", "2a", 0, 0, 0], ["Rb", "2a", 0.3305, 0, 0.6572], ["Rb", "2a", 0.6641, 0, 0.3375], ["Sr", "2a", 0.999, 0, 0.4969], ["Pu", "2a", 0.3293, 0, 0.1571], ["Pu", "2a", 0.6662, 0, 0.8419], ["O", "2a", 0.1759, 0, 0.3061], ["O", "2a", 0.5178, 0, 0.9936], ["O", "2a", 0.8102, 0, 0.6944], ["O", "4b", 0.0897, 0.2759, 0.6934], ["O", "4b", 0.2519, 0.25, 0.9961], ["O", "4b", 0.4033, 0.2238, 0.3042]], "relaxed_in": "r²SCAN", "starting_structure": "a calculated one from the Alexandria database"}, "ground_state": {"method": "r²SCAN", "program": "dft", "energy_above_hull_meV_per_atom": 29, "magnetic_order": "antiferromagnetic"}, "notes_on_the_results": {"notes": ["Every transition is moved up by 1.64 eV, which makes the least direct gap 2.45 eV, as in HSE06. The band gap in HSE06 is 2.42 eV, and without phonons nothing is absorbed between the two.", "The transition across r²SCAN's least direct gap is forbidden or nearly so: its Kane energy 2|p|²/m is under 0.01 eV. No transition at that point up to 3.0 eV higher has a mean Kane energy of 1 eV.", "Some polarisation reaches 1 per μm at 2.45 eV, and at 2.86 eV all of them do, a spread of 0.41 eV. The first polarisation lies along b and the last at 26° from a, 90° apart. In between, the strongest absorption falls back to 1.6 per μm, at 2.79 eV.", "Up to 9 eV, the mean ε₂, smoothed by 0.1 eV, has 5 peaks, of which the lowest in energy and the most prominent are 0.83 at 2.9 eV, 4.1 at 4.4 eV, 5.1 at 6.7 eV and 4.6 at 7.9 eV.", "The mean index rises by 0.1840 from 656 to 486 nm, for an Abbe number of 6.7, which doesn't count, since the crystal absorbs at or near those wavelengths.", "Sunlight (AM1.5G) offers 7.3 mA/cm² above the band gap of 2.42 eV, of which a film 500 nm thick on a mirror, with no reflection at its front, absorbs 6.1. With only the radiative loss of a perfect absorber with that gap, a film's efficiency would be 11.9%. That is as uncertain as the absorption near the edge.", "The shift exceeds the gap that it corrects, so the strength of the absorption near the edge is uncertain. Where that absorption is strong, the index is uncertain too, even at long wavelengths. In a magnet one shift for all transitions is crude, and those within an ion's own shell, which colour many such crystals, are missing. With Pu, spin–orbit coupling could lower the edge by anything from almost nothing to about 1.2 eV, and no value from this spectrum is corrected for that. If p, d or f levels of Pu form a band edge, spin–orbit coupling mixes them, which can brighten a weak or forbidden transition, though not one that parity forbids, and can shrink the spread between polarisations. r²SCAN misplaces the f levels of Pu, so the transitions from or to them are unreliable.", "The remaining notes are on the crystal's structure and ground state.", "The crystal's relaxation began in space group P-3m1 with 15 atoms in the primitive cell, and didn't keep that symmetry.", "The ground state's moments on plutonium are the spins alone, without the orbital moments that spin–orbit coupling brings. The real moments on plutonium, and their order, may be quite different, or they may vanish."]}, "run_times": {"this_property": ["HSE06 single point with band energies, 2 runs (30 atoms, 24 k-points, bands at 5 k-points, spin-polarised): 11 to 14 min each on 32 vCPUs.", "PBEsol+U single point, 2 runs (30 atoms, 9 k-points, spin-polarised): 30 to 33 s each on 4 vCPUs (AMD EPYC).", "PBEsol+U search for the lowest filling of the orbitals (30 atoms, 9 k-points, spin-polarised, light settings): 6.8 min on 4 vCPUs (AMD EPYC).", "HSE06 single point with band energies, with its SCF unconverged (30 atoms, 24 k-points, bands at 5 k-points, spin-polarised): 2.6 min on 32 vCPUs (AMD EPYC).", "r²SCAN single point with independent-particle optics, 2 runs (30 atoms, 72 k-points, spin-polarised): 5.4 min (1 k-point for the optics, 98 empty bands) and 26 min (160 empty bands, k·p interpolation between the k-points) on 16 vCPUs.", "Together these used 24 vCPU-hours."]}}